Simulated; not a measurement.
{"formula": "Ca4Te2SeS", "space_group": "P2/m", "property": "lattice thermal conductivity", "of": {"temperature_K": 600}, "method": {"name": "the phonons' Boltzmann equation with three-phonon, four-phonon and isotope scattering, and wave-like tunnelling between branches, on forces from r²SCAN+rVV10", "program": "The DFT code, phono3py 4.13 and FourPhonon 1.3, with our own scripts for the force constants", "known_error": "In our test of r²SCAN near 300 K on 44 crystals that are bonded in three dimensions, it lay typically 13% above single crystals' measured values and 50% above polycrystals', and one in ten was off by a factor of 2."}, "notes": ["Te and Se are ordered here on sites with like surroundings, over which a real sample may mix them at random. The conductivity is the ordered model's. Scattering by disorder is left out, so the disordered alloy's may be several times lower, above all where it mixes unlike masses.", "The conductivity is a mean over directions, for the perfect lattice as it is at 0 K, whether or not that survives to this temperature.", "The force constants were fitted to the forces in 178 randomly displaced supercells, with Born charges found by perturbation theory with r²SCAN.", "The strongest bonds set the cubic forces' share, which says little of a loosely held atom.", "The carriers' medians are weighted by the heat that each mode carries, and that of the free path needn't be the product of the other two. These medians follow whichever modes still carry the heat, so more scattering can raise them.", "Branches are counted from the lowest at each wavevector.", "The phonons' mesh has 1,377 wavevectors, and a listed mode's share of the heat is that of all its equivalent wavevectors together. The modes nearest Γ also stand for the longer waves that the mesh misses, so their shares, and those of the lowest frequencies, depend on the mesh.", "Tunnelling between branches is in the conductivity, and is left out of the shares of the heat and of the medians.", "An element's sites are numbered in the order in which the structure lists them.", "Wavevectors q are in the reciprocal axes of the conventional cell.", "The values leave out spin–orbit coupling.", "The remaining notes are on the crystal's structure and ground state.", "The gap in r²SCAN+rVV10 is typically 20 to 30% too narrow, by our tests.", "With spin–orbit coupling a gap in r²SCAN+rVV10 is usually too narrow, so it needn't be nearer the real one than the gap without."], "values": {"conductivity_W_per_m_K": 2.9, "conductivity_by_axis_W_per_m_K": {"a": 2.8, "b": 3.0, "c": 2.9}, "isotopically_pure_conductivity_W_per_m_K": 2.9, "conductivity_in_100_nm_grains_W_per_m_K": 1.9, "conductivity_by_axis_within_one_100_nm_grain_W_per_m_K": {"a": 1.8, "b": 1.9, "c": 1.8}, "frequency_below_which_heat_is_carried_in_100_nm_grains_cm-1": {"50%": 61, "90%": 129}, "percent_of_heat_by_the_lowest_three_branches_in_100_nm_grains": 69, "lattice_thermal_diffusivity_mm2_per_s": 2.0, "isochoric_heat_capacity_MJ_per_m3_K": 1.46, "heat_carriers": {"median_free_path_nm": 32, "median_speed_km_per_s": 2.4, "median_lifetime_ps": 12, "percent_of_heat_capacity_that_carries_half_the_heat": 0.84}, "frequency_below_which_heat_is_carried_cm-1": {"50%": 43, "90%": 112}, "percent_of_heat_by_frequency_cm-1": {"0 to 20": 18, "20 to 40": 27, "40 to 60": 21, "60 to 80": 15, "80 to 100": 7, "100 to 120": 4, "120 to 140": 2, "140 to 160": 1, "over 160": 4}, "percent_of_heat_by_branch": {"1": 44, "2": 18, "3": 18, "4": 3, "5": 3, "6": 1, "7 to 24": 13}, "modes_that_carry_the_most_heat": [{"branch": 1, "at": "q = (0, 1/17, 0)", "equivalent_wavevectors": 2, "frequency_cm-1": 12, "speed_km_per_s": 2.6, "lifetime_ps": 360, "percent_of_heat": 4.1}, {"branch": 1, "at": "q = (0, 1/17, 1/9)", "equivalent_wavevectors": 4, "frequency_cm-1": 18, "speed_km_per_s": 2.5, "lifetime_ps": 190, "percent_of_heat": 3.6}, {"branch": 1, "at": "q = (1/9, 0, −1/9)", "equivalent_wavevectors": 2, "frequency_cm-1": 15, "speed_km_per_s": 2.5, "lifetime_ps": 280, "percent_of_heat": 3.3}, {"branch": 1, "at": "q = (1/9, 1/17, 0)", "equivalent_wavevectors": 4, "frequency_cm-1": 18, "speed_km_per_s": 2.5, "lifetime_ps": 150, "percent_of_heat": 3.1}, {"branch": 2, "at": "q = (1/9, 0, −1/9)", "equivalent_wavevectors": 2, "frequency_cm-1": 16, "speed_km_per_s": 2.5, "lifetime_ps": 230, "percent_of_heat": 2.8}, {"branch": 3, "at": "q = (0, 0, 1/9)", "equivalent_wavevectors": 2, "frequency_cm-1": 24, "speed_km_per_s": 4.5, "lifetime_ps": 62, "percent_of_heat": 2.5}, {"branch": 3, "at": "q = (1/9, 0, 0)", "equivalent_wavevectors": 2, "frequency_cm-1": 24, "speed_km_per_s": 4.5, "lifetime_ps": 58, "percent_of_heat": 2.3}, {"branch": 1, "at": "q = (1/9, 1/17, 1/9)", "equivalent_wavevectors": 4, "frequency_cm-1": 24, "speed_km_per_s": 2.4, "lifetime_ps": 130, "percent_of_heat": 1.9}], "heat_capacity_weighted_anharmonic_linewidth_percent_of_frequency": 3.5, "that_linewidth_without_four_phonon_scattering_percent": 2.0, "cubic_forces_at_classical_thermal_displacements_percent_of_harmonic": 26, "four_phonon_percent_of_heat_carrying_phonons_scattering": 13, "tunnelling_percent_of_conductivity": 7}, "structure": {"cell": {"a": 7.418, "b": 4.283, "c": 7.459, "beta": 109.35}, "sites": [["Ca", "2m", 0.2477, 0, 0.7303], ["Ca", "2n", 0.2614, 0.5, 0.272], ["Te", "1a", 0, 0, 0], ["Te", "1e", 0.5, 0.5, 0], ["Se", "1f", 0, 0.5, 0.5], ["S", "1g", 0.5, 0, 0.5]], "relaxed_in": "r²SCAN+rVV10", "starting_structure": "a calculated one from the Alexandria database"}, "ground_state": {"method": "r²SCAN+rVV10", "program": "dft", "energy_above_hull_meV_per_atom": 40, "magnetic_order": "none"}, "notes_on_the_results": {"notes": ["The conductivity would be 16% higher without four-phonon scattering, and unchanged in the relaxation-time approximation.", "Our own correction for the longest sound waves, which phono3py's mesh samples poorly, gives 11% of the conductivity.", "The grains' walls are taken to scatter every phonon. The conductivity in grains includes 0.20 W/(m K) of tunnelling, which was calculated again with the walls' scattering added to the modes' widths. The values by axis within one grain include tunnelling.", "Tunnelling isn't calculated again for the mean values without four-phonon scattering and with one isotope of each element, but is held at 0.20 W/(m K).", "By the fitted force constants, the lowest optical mode at Γ is 72 cm⁻¹, with 66% of its kinetic energy on Te (38% on Te1 and 27% on Te2) and 24% on Ca (14% on Ca2); and the lowest mode of the waves that double the cell, at q = (1/2, 0, 1/2), is 54 cm⁻¹, with 50% of its kinetic energy on Te (50% on Te2), 25% on Ca (25% on Ca1) and 25% on Se. A mode can be low because its atoms are heavy, so these shares needn't show which atom is held most loosely.", "A separate calculation of its harmonic spectrum, by frozen waves, found no imaginary mode at its own wavevectors."]}, "run_times": {"this_property": ["Drawing of randomly displaced supercells: 1 s on 4 vCPUs (AMD EPYC).", "r²SCAN+rVV10 single point, 156 runs: from 6 s (24 atoms, 12 k-points) to 20 s (40 atoms, 2×2×2 k-mesh) on 16 vCPUs, summing to 30 min.", "r²SCAN+rVV10 single point, 26 runs (24 atoms): from 11 s (8 k-points) to 22 s (2×2×2 k-mesh) on 4 vCPUs (AMD EPYC), summing to 6.8 min.", "r²SCAN DFPT permittivity and Born charges with their ground state (8 atoms, 80 k-points, further k-points of its own for the field's response): 26 s on 16 vCPUs (AMD EPYC).", "phono3py and FourPhonon, phonon Boltzmann transport with three-phonon scattering and randomly sampled four-phonon processes, after a fit of force constants to given forces (8 atoms, 1,377 three-phonon q-points): 4.6 min on 16 vCPUs (AMD EPYC).", "Together these used 9.8 vCPU-hours."]}}